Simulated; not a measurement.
{"property": "core-level binding energies and their shifts (XPS)", "surface": "amorphous SiO₂ with 4.1 Si–CH₃ per nm²", "species": "BF3 (boron trifluoride), after a reaction on the surface. It is split into CH3BF2 (with CH3 from the slab, with no bond to the surface) and F (bonded to the surface's Si). Within the adsorbate 1 B–F bond opened. Within the slab 1 Si–C bond opened.", "structure_from": "r²SCAN+rVV10 in our DFT code relaxed it, after a search with a learned potential. That search was for the whole adsorbate and met this product on the way, so other products may lie lower, and the barrier to it wasn't calculated. In that functional it lies at -0.86 eV from the clean slab and the free adsorbate.", "series": ["Core levels of the products of the adsorption of the compounds MF3 on amorphous SiO₂ with 4.1 Si–CH₃ per nm², changing the central atom M", "Core levels of the products of the adsorption of BF3 on the metals, nitrides and oxides that meet in selective deposition, changing the surface", "Core levels of the products of the adsorption of BF3 on amorphous SiO₂, changing how the surface is ended"], "slab": "The slab was cut from a glass that the learned potential PET-MAD-S 1.6 quenched from the melt, and that r²SCAN+rVV10 relaxed to zero stress. Its lower part is held, and the cut bonds there are capped with H or OH. That potential chose which silanols to condense, and annealed the top, and r²SCAN+rVV10 then chose among several forms. CH₃ took the place of every silanol's OH, and one Si bears two. Here its cell has 54 O, 29 Si, 24 H, 6 C, B and 3 F in all, on 1.45 nm², which makes 0.69 of the added species per nm². This is one patch of 1.5 nm² of one glass, whose sites differ from each other and from other patches'. It has strained small rings, and hollows about 5 Å deep. Its CH₃ are crowded, so taking one off can also release strain.", "definition": "A binding energy is the energy that takes one electron out of that atom's core shell, with the other electrons relaxed and the nuclei held, as in the main line of an X-ray photoelectron spectrum (XPS). It counts from the clean face's vacuum level, with the substrate's own lines held where they are on the clean face, as spectra are aligned in practice. A measured spectrum counts from the sample's Fermi level, and so lies several eV lower, so it's the distances between the lines here, the substrate's included, that compare with one. A shift is this line less the other, so that a positive one is a higher binding energy. Its initial-state part is the change in the depth of the shell's Kohn–Sham level without a hole, and its final-state part is the rest, which is negative where the hole is better screened. Satellites, multiplets and vibrations are left out.", "method": "Plane-wave PAW DFT in VASP 6.6.1, in r²SCAN, HSE06 and PBEsol, all on that one structure, with a cutoff of 450 eV, real-space projectors, Gaussian smearing of 0.05 eV, the Γ point, and the Coulomb kernel cut off across the vacuum. The PAW files are O, Si_GW, H, C, B and F. Each energy is the difference of two self-consistent total energies, with and without the hole (ΔSCF). The hole is spherical and has no spin, and the rest of the core is frozen. The runs have no spin. The electron leaves the slab. Our own classical correction turns the thin slab, with a hole in every cell, into a thick solid with one hole. It treats the hole as a charge in a layered dielectric (after Komsa and Pasquarello, Phys. Rev. Lett. 110, 095505, 2013), whose permittivity is the slab's own answer to a field in r²SCAN. With a hole the bands' fillings are held, with few or no empty bands, so VASP's warnings of too few bands and of their order are expected. The energy is minimised until a step gains under 3 meV, or for at most 16 steps (twice, if those still gain over 30), in PBEsol from the ground state's orbitals, and then in each other functional from the last one's. That aims at the state which grows out of the ground state, though where the hole pulls an empty level down, electrons can drift into it. Charges are Bader's, from critic2, and count the hole's own. They're only a rough guide to a shift, since a hole makes its atom's basin swell, and the border between two atoms of one element moves easily. So a species' gain of Bader electrons overstates what the hole draws from the slab, most of all where its atom is bonded to the surface. A bond here is a distance within about 0.4 Å of the sum of two covalent radii.", "scale": "The calculation gives only differences, so each functional is made to match one measured line of each element, which no shift depends on: B 1s at 199.98 eV in BCl3 gas (as given by Beach, 1985); F 1s at 694.31 eV in HF gas (as given by Beach, 1985); Si 2p3/2 at 107.1 eV in SiH4 gas (our estimate from the 107.3 eV that Ozaki et al., 2016 give for Si 2p, which we take for the doublet's centre); C 1s at 290.84 eV in CH4 gas (as given by Wang and Chong, 2025); O 1s at 539.9 eV in H2O gas (as given by Ozaki et al., 2016).", "known_errors": "Our lab check was on OH, water and small molecules on oxides, half of them on TiO₂. r²SCAN missed 14 measured shifts between two lines of one element in one sample by 0.30 eV on average, or 11% of their mean size (HSE06 by 0.31 eV and PBEsol by 0.29 eV), and by 1.1 at most, and had the right sign in 14 of the 14 of 0.2 eV or more. It missed 4 distances between lines of unlike elements by 0.34 eV on average, or 0.16% (HSE06 by 0.26 eV and PBEsol by 0.53 eV), and by 0.5 at most. That met our own marks. It had no case like this one, with such a species on this sort of substrate, so these values' errors may be larger. On the molecules by which we chose the PAW files, r²SCAN's shifts differed on average from those of all-electron PySCF, whose whole core relaxes, by 0.10 eV for B (3%; 5 molecules; 0.12 eV in the final-state part alone), 0.03 eV for F (3%; 8 molecules; 0.01 eV in the final-state part alone), 0.18 eV for Si (7%; 6 molecules; 0.11 eV in the final-state part alone), 0.05 eV for C (1%; 10 molecules; 0.03 eV in the final-state part alone) and 0.03 eV for O (2%; 8 molecules; 0.05 eV in the final-state part alone). In tests on a few insulators and semiconductors, a line moved by 0.03 eV on average and 0.16 at most with the holes twice as far apart, at the same coverage (21 holes, in PBEsol); by 0.03 eV on average and 0.10 at most with a thicker slab (9 holes, in PBEsol); by 0.01 eV on average and 0.08 at most with a finer k-mesh (15 holes, in PBEsol); by 0.03 eV on average and 0.13 at most with a cutoff of 600 eV and exact projectors (9 holes, in r²SCAN). Between our thin slabs of one compound, the distance of the substrate's own lines from each other varies by up to about 0.4 eV (0.7 in SrTiO₃). No shift of a surface species from a free molecule was checked against measurements, and such a one also has the error of the face's vacuum level. The lines are for this coverage, and include the field of the species in the other cells. In three PBEsol tests outside metals, a quarter of the coverage moved a line by 0.14 to 0.37 eV, or 14 to 27% of the species' change to the vacuum level. A line also depends on its structure: bonds 0.02 Å shorter moved one molecule's Hf 4f by 0.22 eV.", "substrate": {"about": "Its own lines are of a hole on one atom near the clean slab's middle, which is only 5 Å under its outermost atoms, moved by their initial-state shifts to the mean of that element's atoms there.", "binding_energy_eV": {"Si 2p3/2": {"r²SCAN": 108.09, "HSE06": 108.1, "PBEsol": 107.83}, "O 1s": {"r²SCAN": 537.34, "HSE06": 537.28, "PBEsol": 537.31}}, "standard_deviation_of_those_atoms'_levels_in_r²SCAN_eV": {"Si": 0.22, "O": 0.18}, "electronic_permittivity_in_the_slab's_middle_in_r²SCAN": 2.3, "change_of_the_vacuum_level_from_the_clean_face's_in_r²SCAN_eV": 0.33}, "lines": [{"line": "B 1s", "atom": "B1", "which_is": "B in BF2, bonded to 2 F, and to C of the surface", "atoms_like_it_with_itself": 1, "bond_lengths_ang": {"F": [1.33, 1.33], "surface C": [1.55]}, "height_over_the_clean_face's_outermost_heavy_atom_ang": -1.2, "binding_energy_eV": {"r²SCAN": 198.61, "HSE06": 198.56, "PBEsol": 198.52}, "shifts": [{"from": "free BF3's B bonded to 3 F", "eV": {"r²SCAN": -4.3, "HSE06": -4.3, "PBEsol": -4.22}, "initial-state_part_in_r²SCAN_eV": -2.53, "final-state_part_in_r²SCAN_eV": -1.77}], "in_r²SCAN": {"bader_charge_without_and_with_the_hole_e": [2.27, 1.55], "species'_gain_of_bader_electrons_with_the_hole": 1.19, "correction_for_the_hole's_images_already_included_eV": 2.21}}, {"line": "F 1s", "atom": "F2", "which_is": "F, bonded to Si of the surface", "atoms_like_it_with_itself": 1, "bond_lengths_ang": {"surface Si": [1.59]}, "height_over_the_clean_face's_outermost_heavy_atom_ang": -0.9, "binding_energy_eV": {"r²SCAN": 691.69, "HSE06": 691.61, "PBEsol": 691.61}, "shifts": [{"from": "free BF3's F bonded to B", "eV": {"r²SCAN": -3.12, "HSE06": -3.2, "PBEsol": -3.18}, "initial-state_part_in_r²SCAN_eV": -1.37, "final-state_part_in_r²SCAN_eV": -1.75}], "in_r²SCAN": {"bader_charge_without_and_with_the_hole_e": [-0.85, -0.02], "species'_gain_of_bader_electrons_with_the_hole": 0.17, "correction_for_the_hole's_images_already_included_eV": 2.22}}, {"line": "F 1s", "atom": "F3", "which_is": "F in BF2, bonded to B", "atoms_like_it_with_itself": 2, "bond_lengths_ang": {"B": [1.33]}, "height_over_the_clean_face's_outermost_heavy_atom_ang": -1.5, "binding_energy_eV": {"r²SCAN": 691.9, "HSE06": 691.86, "PBEsol": 691.81}, "shifts": [{"from": "free BF3's F bonded to B", "eV": {"r²SCAN": -2.91, "HSE06": -2.96, "PBEsol": -2.97}, "initial-state_part_in_r²SCAN_eV": -1.37, "final-state_part_in_r²SCAN_eV": -1.54}], "in_r²SCAN": {"bader_charge_without_and_with_the_hole_e": [-0.84, -0.01], "species'_gain_of_bader_electrons_with_the_hole": 0.24, "correction_for_the_hole's_images_already_included_eV": 2.2}}, {"line": "Si 2p3/2", "atom": "Si4", "which_is": "surface Si bonded to 2 O and C, and to F of the species", "atoms_like_it_with_itself": 1, "bond_lengths_ang": {"O": [1.62, 1.63], "C": [1.83], "species F": [1.59]}, "height_over_the_clean_face's_outermost_heavy_atom_ang": -1.9, "binding_energy_eV": {"r²SCAN": 107.74, "HSE06": 107.77, "PBEsol": 107.53}, "shifts": [{"from": "the substrate's own line", "eV": {"r²SCAN": -0.35, "HSE06": -0.33, "PBEsol": -0.3}, "initial-state_part_in_r²SCAN_eV": -0.46, "final-state_part_in_r²SCAN_eV": 0.11}], "in_r²SCAN": {"bader_charge_without_and_with_the_hole_e": [3.13, 3.05], "correction_for_the_hole's_images_already_included_eV": 2.17}}, {"line": "C 1s", "atom": "C5", "which_is": "surface C bonded to 3 H, and to B of the species", "atoms_like_it_with_itself": 1, "bond_lengths_ang": {"H": [1.09, 1.09, 1.09], "species B": [1.55]}, "height_over_the_clean_face's_outermost_heavy_atom_ang": -2.0, "binding_energy_eV": {"r²SCAN": 289.14, "HSE06": 289.16, "PBEsol": 289.1}, "in_r²SCAN": {"bader_charge_without_and_with_the_hole_e": [-0.74, -1.45], "correction_for_the_hole's_images_already_included_eV": 2.17}}], "agreement_of_the_functionals": {"shifts_whose_sign_they_agree_on": 4, "shifts_whose_sign_they_disagree_on": 0, "their_mean_span": "0.07 eV, or 3% of the shifts' mean size"}, "clean_face's_top_atoms'_binding_energies_in_r²SCAN_eV": ["C bonded to 3 H and Si, 0.7 Å deep: 289.31", "Si bonded to 3 O and C, 1.6 Å deep: 107.43", "Si bonded to 2 O and 2 C, 1.8 Å deep: 106.66", "Si bonded to 4 O, 2.1 Å deep: 108.08"], "structure": {"about": "In Å, with z along the outward normal. The atoms with lines are numbered, and the rest of the species and the slab's nearest atoms follow.", "cell_ang": [[12.048, 0.0, 0.0], [-0.184, 12.041, 0.0], [0.0, 0.0, 22.0]], "atoms": ["B1 0.00 0.00 0.00", "F2 3.27 -0.25 0.36", "F3 0.60 1.15 -0.29", "Si4 4.48 -0.45 -0.64", "C5 0.28 -1.30 -0.79", "F -0.79 0.03 1.07", "H 1.23 -1.72 -0.44", "H -0.48 -2.06 -0.66", "H 0.42 -1.11 -1.86", "O 3.88 -0.29 -2.14", "O 5.60 0.66 -0.25", "C 5.29 -2.08 -0.45", "H 3.12 -2.44 1.09", "H 4.72 -2.84 -0.96", "H 6.26 -2.06 -0.96", "H 5.45 -2.36 0.59", "H 8.80 -0.63 1.31", "H 2.85 2.71 -0.33", "O 9.86 0.89 -1.43", "Si 7.19 0.34 -0.20", "O -0.22 2.98 -2.41", "O 2.26 1.67 -2.73", "Si 3.53 0.80 -3.27", "Si 0.81 2.11 -3.30", "O 0.41 4.35 -0.28", "O -1.89 3.29 -0.37", "O 7.57 -0.12 -1.76", "O 9.54 -1.71 -2.56", "Si -0.77 4.01 -1.30", "C 2.97 -3.51 1.20"]}, "run_times": ["the ground state of a slab in VASP, in PBEsol and then r²SCAN and then HSE06, with its answer to a field (117 atoms): 1,070 s on 16 vCPUs (AMD EPYC).", "a core hole of a slab in VASP, in PBEsol and then r²SCAN and then HSE06, 5 runs (117 atoms): 378 to 756 s each on 16 vCPUs (AMD EPYC, Intel Xeon)."]}